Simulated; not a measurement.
{"formula": "Zr4Ag5", "space_group": "I4/mmm", "property": "optical response and colour of a metal", "method": {"name": "r²SCAN", "program": "dft", "known_error": "In our tests on 21 metals, its reflectance near 633 nm missed the measured one by 4 percentage points in the median, but by 19 to 28 in copper, TiN and AuAl₂, and in an earlier test by 38 in VN."}, "notes": ["The spectrum is that of independent particles, without local fields or spin–orbit coupling. The free electrons' damping isn't calculated, but taken as 0.1 eV. The transitions between bands are smeared by 0.1 eV, and their lifetimes, which would smooth peaks and dips, are left out.", "A reflectance is a flat surface's at normal incidence, and the colour is that of its mirror reflection in daylight. They and ε are means over polarisations. The film is free-standing and has that mean ε, and the sunlight is AM1.5G. The sphere is far smaller than the wavelength, and a value for a range is a mean over photon energy. The dip is the lowest clear local minimum from 390 to 750 nm, and its place is only rough.", "r²SCAN puts the filled d bands of Ag too high, so any transitions from them begin too low, in a true metal by some tenths of an eV.", "The lowest plasmon is taken as the first energy at which ε₁ rises through zero with an ε₂ under 2, or under 5 if that zero is sharp. The strongest peak of energy loss can lie far higher. Over 8 eV ε₁ often grazes zero, so the plasmon can be many eV wide, and another zero could have counted. Its energy hasn't been tested against measurement."], "values": {"unscreened_plasma_energy_of_free_electrons_eV": 3.13, "least_unscreened_plasma_energy_over_polarisations_eV": 2.94, "polarisation_of_plasmon_and_onset": "none, as they are those of the mean ε", "lowest_plasmon_eV": 10.95, "interband_onset_eV": null, "reflectance_percent": {"450 nm": 58, "550 nm": 59, "633 nm": 57, "650 nm": 57}, "permittivity_at_633_nm": {"ε1": 0.06, "ε2": 24}, "dip_in_reflectance": {"wavelength_nm": 720, "reflectance_percent": 56}, "interband_ε2": {"0.5 eV": 60, "0.75 eV": 51, "1 eV": 38, "1.25 eV": 33, "1.5 eV": 26, "2 eV": 24, "3 eV": 11, "5 eV": 7.8}, "colour_CIELAB": {"L*": 81, "a*": -3, "b*": 1, "C*": 3}, "sunlight_absorbed_by_an_opaque_piece_percent": 40, "daylight_through_a_10_nm_film_percent": 19, "width_of_hyperbolic_range_eV": 0.0, "absorption_of_a_small_sphere_in_water_um2_per_um3": {"400 to 700 nm": 16, "700 to 1350 nm": 4.8}, "mean_interband_ε2_from_800_to_2500_nm": 40}, "structure": {"cell": {"a": 8.905, "c": 4.532}, "sites": [["Zr", "8i", 0.3276, 0, 0], ["Ag", "2a", 0, 0, 0], ["Ag", "8h", 0.333, 0.333, 0]], "relaxed_in": "r²SCAN", "starting_structure": "a calculated one from the Alexandria database"}, "ground_state": {"method": "r²SCAN", "program": "dft", "energy_above_hull_meV_per_atom": 120, "magnetic_order": "none"}, "notes_on_the_results": {"notes": ["The free electrons' plasma energy is 3.13 eV (3.2 across c and 2.9 along c). The mean ε₁ first rises through zero at 1.67 eV, but with an ε₂ of 21 that is too damped to count as a plasmon. The lowest zero that is sharp, or has little loss, is the plasmon at 10.95 eV.", "Up to 8 eV, the mean ε₂ of the transitions between bands has a local peak of 7.8 at 5.2 eV. It is already over 1 at 0.3 eV, the lowest energy that is looked at, so no onset is given. A clear window, in which it stays under 1 just above the plasmon, is looked for only where the plasmon lies under 5 eV.", "At 633 nm, by axis, ε is −3.4 + 22i across c and 6.9 + 27i along c. Depending on the polarisation, it reflects 58% across c and 55% along c, a contrast of 3 points.", "Between 0.5 and 5 eV, a small sphere of it in water absorbs with its most prominent peak at 3.94 eV, where its cross-section for each volume is 56 μm² per μm³ and ε is −1.7 + 6.3i for the polarisation that absorbs most. The sphere's plasmon needs ε₁ near −3.5 and a small ε₂.", "From 1.10 eV to 2.32 eV, ε₁ is negative for one polarisation and positive for another, and that is the widest of several such stretches. But to count as hyperbolic it has to be larger in size than ε₂ in both, and no such range is 0.05 eV wide. Within that stretch it comes nearest at 1.56 eV, where ε is −9.9 + 26i across c and 7.4 + 17i along c."]}, "run_times": {"this_property": ["r²SCAN single point with independent-particle optics (9 atoms, 320 k-points, 80-point k-mesh for the optics, 144 bands, k·p interpolation between the k-points): 66 s on 4 vCPUs (Intel Xeon)."]}}